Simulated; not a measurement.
{"formula": "AlBr3", "space_group": "P2_1/c", "property": "relaxed structure and ground state", "method": {"name": "BLYP", "program": "dft", "in_general": "The crystal is relaxed with density functional theory in a plane-wave PAW code, using BLYP, a GGA functional, with spin. DFT starts from a learned potential's guess (PET-MAD or PET-OMat) where that lies near the starting structure, and from the starting structure too where the guess goes far. A few collinear magnetic orders are tried wherever a moment survives, and the relaxation keeps the starting symmetry unless such an order lowers it. All this is at 0 K, for perfectly ordered crystals, without zero-point energy, spin–orbit coupling, a Hubbard U or long-range dispersion forces."}, "caution": "Some of these results are doubtful; see the notes after them.", "structure": {"cell": {"a": 11.247, "b": 12.544, "c": 17.357, "beta": 95.57}, "sites": [["Al", "4e", 0.1283, 0.0438, 0.0519], ["Br", "4e", 0.0828, 0.5287, 0.4193], ["Br", "4e", 0.1815, 0.2822, 0.5462], ["Br", "4e", 0.2437, 0.5728, 0.6258]], "relaxed_in": "BLYP", "starting_structure": "a measured one from the Crystallography Open Database", "before_relaxation": {"space_group": "P2_1/c", "cell": {"a": 7.525, "b": 7.095, "c": 10.301, "beta": 96.45}, "sites": [["Al", "4e", 0.1975, 0.0918, 0.0508], ["Br", "4e", 0.0815, 0.5686, 0.3537], ["Br", "4e", 0.2499, 0.1075, 0.5096], ["Br", "4e", 0.4007, 0.5847, 0.6676]]}}, "values": {"volume_Å3_per_atom": 152.32, "density_g_per_cm3": 0.73, "formation_energy_eV_per_atom": -1.282, "band_gap_eV": 4.58, "least_direct_gap_eV": 4.58, "magnetic_order": "none"}, "measured": ["The calculation began from the structure of COD 1557154 (Acta Chemica Scandinavica, 1997, doi:10.3891/acta.chem.scand.51-0442)."], "notes_on_the_results": {"notes": ["Relaxed AlBr₃: space group P2_1/c, 16 atoms in the primitive cell, 152.32 Å³ per atom, 0.73 g/cm³", "Neighbours: Al has 4 Br (2 at 2.27 and 2 at 2.48 Å) [AlBr₄ tetrahedron, angles 92 to 120°]. Br1 has 2 Al at 2.48 Å (88° apart). Br2 has 1 Al at 2.27 Å. Br3 has 1 Al at 2.27 Å. The shortest Al–Al distance is 3.43 Å.", "The strongest bonds, judged by their lengths, form separate Al₂Br₆ groups, and the shortest contact between those is Br–Br at 7.48 Å.", "DFT ends in this structure from a learned potential's guess, which lay near the starting structure.", "Formation energy: −1.282 eV per atom, from fcc Al (space group Fm-3m) and solid Br₂ (space group Cmce).", "Magnetism: no moments survive from a start with parallel spins.", "Band gap (BLYP): 4.58 eV, direct, at Γ. The valence bands are as high at the zone-boundary point k = (0.5, 0, 0), to within 0.01 eV. Here k is in the reciprocal axes of the conventional cell."], "on_the_method": {"caveats": ["Its layers, chains or molecules are all but unbound in this functional, so its volume probably depends on where the relaxation stopped."]}}, "run_times": {"this_calculation": ["BLYP single point (16 atoms, 18 k-points, spin-polarised): 13 s on 4 vCPUs (AMD EPYC).", "BLYP relaxation, 2 runs (16 atoms): 12 s (4 k-points, 2 steps) and 1.9 min (18 k-points, 25 steps) on 4 vCPUs (AMD EPYC).", "BLYP relaxation (16 atoms, 24 k-points, 2 steps): 11 s on 16 vCPUs (AMD EPYC).", "BLYP single point with band energies, 2 runs (16 atoms, 4 k-points): 13 s (bands at 22 k-points) and 15 s (bands at 21 k-points) on 16 vCPUs (AMD EPYC).", "Together these used 20 vCPU-minutes."]}}